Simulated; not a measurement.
{"formula": "Ca2Mg2GeSi", "space_group": "P4mm", "property": "Seebeck coefficient against doping and temperature", "of": {"carriers": "holes"}, "method": {"name": "Boltzmann equation at a constant relaxation time, on r²SCAN's bands with spin–orbit coupling", "program": "The DFT code and BoltzTraP2 26.3.1", "known_error": "In our tests on 18 doped crystals with gaps under 1 eV in r²SCAN, it missed 76 measured coefficients by 24 μV/K in the median, and nine in ten by under 100."}, "notes": ["BoltzTraP2 interpolated the bands from 445 k-points that symmetry leaves distinct, and misses further points near the edges by about 1 meV.", "Each mass is that of one parabolic band with as many holes and the same conductivity or Seebeck coefficient. Those are of the holes alone, and count the undoped crystal's own among them.", "While one sign of carrier conducts, the coefficient depends on how the relaxation time changes with energy, and not on its length. The second set of values has scattering in proportion to the density of states, which in doped crystals missed measurements by more, nearly always falling short, and sometimes had the wrong sign.", "The highest power factor is sought among the dopings of 10¹⁷ to 10²¹ per cm³ that give the coefficient the carriers' own sign, and leave the Fermi level within 0.5 eV of the gap.", "Doping only moves the Fermi level in the static crystal's bands, which is crude at 10²¹ per cm³. Phonon drag and polarons are left out, and whether the crystal can be so doped or so heated isn't calculated."], "caution": "Some of these results are doubtful; see the notes after them.", "values": {"net_doping_per_cm3": [1e+18, 1e+19, 1e+20, 1e+21], "seebeck_coefficient_microvolt_per_K": {"300 K": [500, 338, 170, 34], "600 K": [79, 238, 237, 66], "900 K": [51, 84, 218, 93]}, "seebeck_coefficient_with_scattering_by_density_of_states_microvolt_per_K": {"300 K": [366, 228, 108, 24], "600 K": [20, 153, 185, 47], "900 K": [51, 75, 177, 66]}, "seebeck_coefficient_by_axis_microvolt_per_K": {"a": {"300 K": [505, 338, 170, 34], "600 K": [142, 274, 238, 66], "900 K": [111, 139, 232, 92]}, "c": {"300 K": [-116, 258, 102, 75], "600 K": [-475, -497, -53, 160], "900 K": [-394, -401, -414, 229]}}, "conductivity_over_relaxation_time_1e18_per_ohm_m_s": {"300 K": [0.075, 0.71, 6.8, 60], "600 K": [0.9, 1.1, 6.6, 57], "900 K": [4.0, 4.1, 7.4, 54]}, "conductivity_over_relaxation_time_by_axis_1e18_per_ohm_m_s": {"a": {"300 K": [0.11, 1.1, 10, 90], "600 K": [1.2, 1.6, 9.9, 86], "900 K": [5.2, 5.5, 11, 80]}, "c": {"300 K": [0.0018, 0.0096, 0.062, 0.29], "600 K": [0.28, 0.16, 0.063, 0.39], "900 K": [1.4, 1.2, 0.48, 0.61]}}, "undoped_seebeck_coefficient_microvolt_per_K": {"300 K": 29, "600 K": 55, "900 K": 47}, "undoped_seebeck_coefficient_with_scattering_by_density_of_states_microvolt_per_K": {"300 K": -146, "600 K": 3, "900 K": 49}, "undoped_seebeck_coefficient_by_axis_microvolt_per_K": {"a": {"300 K": 94, "600 K": 120, "900 K": 107}, "c": {"300 K": -674, "600 K": -470, "900 K": -393}}, "undoped_conductivity_over_relaxation_time_1e18_per_ohm_m_s": {"300 K": 0.021, "600 K": 0.89, "900 K": 3.9}, "undoped_conductivity_over_relaxation_time_by_axis_1e18_per_ohm_m_s": {"a": {"300 K": 0.029, "600 K": 1.2, "900 K": 5.2}, "c": {"300 K": 0.0054, "600 K": 0.3, "900 K": 1.4}}, "undoped_carriers_of_each_sign_per_cm3": {"300 K": 1.5e+17, "600 K": 7.4e+18, "900 K": 3.6e+19}, "fermi_level_below_the_valence_band_top_eV": {"300 K": [-0.08, -0.02, 0.06, 0.25], "600 K": [-0.13, -0.1, 0.01, 0.24], "900 K": [-0.13, -0.12, -0.03, 0.23]}, "conductivity_mass_in_electron_masses": {"300 K": [0.39, 0.4, 0.41, 0.47], "600 K": [0.42, 0.42, 0.43, 0.49], "900 K": [0.45, 0.45, 0.46, 0.53]}, "seebeck_mass_in_electron_masses": {"300 K": [1.3, 1.4, 1.6, 1.1], "600 K": [1.5, 1.5, 1.5, 1.1], "900 K": [1.3, 1.3, 1.3, 1.1]}, "highest_power_factor_over_relaxation_time_1e10_W_per_m_K2_s": {"300 K": 21, "600 K": 45, "900 K": 62}, "doping_at_that_power_factor_per_cm3": {"300 K": 2e+20, "600 K": 3e+20, "900 K": 4e+20}, "seebeck_coefficient_at_that_power_factor_microvolt_per_K": {"300 K": 130, "600 K": 161, "900 K": 158}, "gap_of_these_bands_eV": 0.25}, "structure": {"cell": {"a": 4.391, "c": 7.295}, "sites": [["Ca", "1a", 0, 0, 0], ["Ca", "1b", 0.5, 0.5, 0.3086], ["Mg", "2c", 0.5, 0, 0.6554], ["Ge", "1a", 0, 0, 0.4214], ["Si", "1b", 0.5, 0.5, 0.8853]], "relaxed_in": "r²SCAN", "starting_structure": "a calculated one from the Open Quantum Materials Database"}, "ground_state": {"method": "r²SCAN", "program": "dft", "energy_above_hull_meV_per_atom": 24, "magnetic_order": "none"}, "notes_on_the_results": {"notes": ["The undoped crystal's own electrons and holes change the coefficient by 10 μV/K or more up to 10¹⁸ per cm³ at 300 K, up to 10¹⁹ at 600 K and up to 10²⁰ at 900 K, and the second set's often at heavier doping and lower temperature too. Those values hang on the gap, and on giving electrons and holes the same relaxation time. r²SCAN usually makes a gap too narrow. HSE06 gives these bands a gap of 0.45 eV.", "The bands have a gap of 0.25 eV, against a gap of 0.29 eV without spin–orbit coupling.", "Within 0.3 eV of their top, the valence bands have maxima at Z (one valley) and at Z (one valley, 0.08 eV lower). Valleys with a barrier of under 15 meV between them count as one.", "The undoped values hang on the gap, and the coefficient above all on the assumption that electrons and holes have the same relaxation time. At 300 K the two sets disagree even in its sign, so the bands alone don't settle it.", "The values without an axis are for grains of all orientations side by side. It can conduct under 5% as well along c as it does at best, so the coefficient there is of little use, and a few carriers of the other sign can set it.", "The remaining notes are on the crystal's structure and ground state.", "In r²SCAN, a gap as narrow as this crystal's is often half the real one, or less."]}, "run_times": {"this_property": ["r²SCAN+SOC single point with band energies, 4 runs (6 atoms, 128 k-points): from 12 s (bands at 40 k-points) to 17 s (bands at 151 k-points) on 16 vCPUs (AMD EPYC), summing to 57 s.", "BoltzTraP2, band interpolation and Boltzmann transport (6 atoms, 14 bands, 445 irreducible k-points): 16 s on 4 vCPUs (Intel Xeon).", "BoltzTraP2, band interpolation and search for valleys (6 atoms, 14 bands, 445 irreducible k-points): 13 s on 4 vCPUs (Intel Xeon).", "Together these used 17 vCPU-minutes."]}}